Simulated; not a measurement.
{"formula": "TiVW14", "space_group": "Cmmm", "property": "relaxed structure and formation energy", "method": {"name": "r²SCAN", "program": "dft", "known_error": "On alloys and other crystals with few anions or none in our tests, it missed measured formation enthalpies by 0.05 eV per atom and volumes by 1.5% on average. Its competing phases and elements may have used any of our builds. Put on one zero, their energies agreed within 0.13 meV per atom in nine of ten, but about one magnetic run in fifty ended in another state."}, "notes": ["A learned potential took the relaxation's first steps, and DFT finished it. No distortion of lower symmetry was looked for, except any that an order of spins or orbitals brings, so the crystal may be unstable against one.", "The values with spin–orbit coupling rest on a further run, with no atom moved. All the others leave it out.", "The hull is built from a list of measured and predicted phases of these elements, in the same method. Most of those were relaxed by a learned potential and then loosely by DFT, which in a few left the potential's cell as it was.", "In our tests the cohesive energies of 22 transition metals missed by 0.4 eV per atom on average, and a compound carries its elements' errors in proportion.", "The states at the Fermi level are averaged over about 0.1 eV.", "A label such as W1 counts that element's sites, in the structure's order.", "The formation energy is relative to ω-Ti (lower in r²SCAN than its usual form), bcc V and bcc W.", "Our list of phases has no other structure of this formula, so none was compared."], "values": {"formation_energy_eV_per_atom": -0.048, "energy_above_hull_meV_per_atom": 14, "cohesive_energy_eV_per_atom": 7.6, "band_gap_eV": 0.0, "states_at_fermi_level_per_eV_per_atom": 0.35, "unenhanced_sommerfeld_coefficient_mJ_per_K2_per_mol_of_atoms": 0.84, "density_g_per_cm3": 17.67, "volume_Å3_per_atom": 15.7, "magnetic_order": "none", "formation_energy_with_spin_orbit_eV_per_atom": -0.041, "band_gap_with_spin_orbit_eV": 0.0, "states_at_fermi_level_with_spin_orbit_per_eV_per_atom": 0.34, "dimensions_of_bonding": 3, "is_polar": false, "nearest_neighbours_Å": {"V–W": 2.72, "W–W": 2.72, "Ti–W": 2.73}, "neighbours": {"Ti": "12 W (4 at 2.73, 4 at 2.74 and 4 at 3.14 Å) and 2 V at 3.16 Å", "V": "12 W (4 at 2.72, 4 at 2.73 and 4 at 3.14 Å) and 2 Ti at 3.16 Å", "W1, W2 and W4": "14 W (8 at 2.73 to 2.75 and 6 at 3.16 to 3.17 Å)", "W3": "10 W (4 at 2.72, 4 at 3.15 and 2 at 3.16 Å), 2 Ti at 2.73 Å and 2 V at 2.73 Å", "W5": "12 W (8 at 2.72 to 2.75 and 4 at 3.16 to 3.17 Å), 1 Ti at 3.14 Å and 1 V at 3.14 Å", "W6": "1 V at 2.72 Å, 12 W (6 at 2.73 to 2.74 and 6 at 3.13 to 3.18 Å) and 1 Ti at 2.74 Å"}, "lowest_mixture_of_other_formulas": [{"formula": "TiW8", "space_group": "I4/mmm", "share_of_atoms": 0.362, "formation_energy_eV_per_atom": -0.06, "structure_is_from": "OQMD"}, {"formula": "TiW15", "space_group": "Pm-3m", "share_of_atoms": 0.357, "formation_energy_eV_per_atom": -0.043, "structure_is_from": "our own calculations"}, {"formula": "V2W7", "space_group": "P-3m1", "share_of_atoms": 0.281, "formation_energy_eV_per_atom": -0.087, "structure_is_by_analogy": true}], "energy_above_that_mixture_meV_per_atom": 14}, "structure": {"cell": {"a": 6.313, "b": 8.931, "c": 8.912}, "sites": [["Ti", "2a", 0, 0, 0], ["V", "2b", 0.5, 0, 0], ["W", "2c", 0.5, 0, 0.5], ["W", "2d", 0, 0, 0.5], ["W", "4e", 0.25, 0.25, 0], ["W", "4f", 0.25, 0.25, 0.5], ["W", "8n", 0, 0.2496, 0.2479], ["W", "8o", 0.2518, 0, 0.2498]], "relaxed_in": "r²SCAN", "before_relaxation": {"source": "a calculated one from the Alexandria database", "space_group": "Cmmm", "cell": {"a": 6.341, "b": 8.973, "c": 8.978}, "sites": [["Ti", "2a", 0, 0, 0], ["V", "2b", 0.5, 0, 0], ["W", "2c", 0.5, 0, 0.5], ["W", "2d", 0, 0, 0.5], ["W", "4e", 0.25, 0.25, 0], ["W", "4f", 0.25, 0.25, 0.5], ["W", "8n", 0, 0.2497, 0.2478], ["W", "8o", 0.2515, 0, 0.2491]]}}, "notes_on_the_results": {"notes": ["The relaxed crystal is itself among the listed phases, one from Alexandria.", "No lower state came from starting with parallel spins."]}, "run_times": {"relaxation_and_ground_state": ["The learned potential PET-OMat, first guess at the structure, which DFT may not use (16 atoms): 7 s on 4 vCPUs (Intel Xeon).", "r²SCAN single point, 2 runs (16 atoms): 14 s (144 k-points, light settings) and 21 s (48 k-points, spin-polarised) on 4 vCPUs (AMD EPYC).", "r²SCAN single point, 3 runs (16 atoms): from 13 s (144 k-points, spin-polarised, light settings) to 22 s (864 k-points) on 16 vCPUs (AMD EPYC), summing to 49 s.", "r²SCAN relaxation (16 atoms, 144 k-points, 4 steps): 8 s on 16 vCPUs (AMD EPYC).", "r²SCAN single point with band energies (16 atoms, 245 k-points, bands at 154 k-points): 33 s on 16 vCPUs (AMD EPYC).", "r²SCAN single point with density of states (16 atoms, 108 k-points, 864-point k-mesh for the density of states): 16 s on 16 vCPUs (AMD EPYC).", "r²SCAN+SOC single point with density of states (16 atoms, 108 k-points, 864-point k-mesh for the density of states): 61 s on 16 vCPUs (AMD EPYC).", "Together these used 47 vCPU-minutes."]}}